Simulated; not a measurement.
{"formula": "HgCd2S3", "space_group": "Cc", "property": "point defect", "of": {"defect": "In on Cd's site", "site": ["Cd", "4a", 0.4985, 0.0829, 0.5002]}, "method": {"name": "r²SCAN+rVV10 supercell at one k-point, searched from several starting structures in PBEsol, corrected for its size, and set against HSE06's band edges", "program": "VASP 6.6.1, with our DFT code for the band edges and the permittivity, and pydefect 0.10.1 for the correction", "known_error": "Twenty donors' levels were 0.15 eV from measured ones on average, but the seven deeper than 0.1 eV were 0.4 off and the worst 1.4; formation energies were 0.5 eV off for Schottky and Frenkel pairs, nearly all in halides, and a like calculation of neutral oxygen vacancies was 0.8 eV off."}, "notes": ["Only the nearest neighbours are listed, so longer bonds may be left out.", "The remaining notes are on the crystal's structure and ground state.", "Without spin–orbit coupling, a narrow gap in r²SCAN+rVV10 of a compound of Sb, Te, Hg or Tl can be too wide as well as too narrow."], "caution": "Some of these results are doubtful; see the notes after them.", "structure": {"cell": {"a": 7.182, "b": 12.436, "c": 7.188, "beta": 109.53}, "sites": [["Hg", "4a", 0, 0.0841, 0], ["Cd", "4a", 0.0001, 0.25, 0.5002], ["Cd", "4a", 0.4985, 0.0829, 0.5002], ["S", "4a", 0.3729, 0.4159, 0.123], ["S", "4a", 0.3739, 0.2483, 0.6266], ["S", "4a", 0.3774, 0.0837, 0.1266]], "relaxed_in": "r²SCAN+rVV10", "starting_structure": "a calculated one from the Alexandria database"}, "values": {"host_band_gap_eV": 1.52, "stable_charges": [1, 0], "transition_levels": [{"charges": "+1/0", "above_valence_band_eV": 1.51, "below_conduction_band_eV": 0.01, "kind": "shallow donor"}], "formation_energy_with_fermi_level_at_valence_band_top_eV": {"+1": -1.13, "0": 0.38}, "formation_energy_with_fermi_level_in_mid_gap_eV": -0.37, "growth_for_these_energies": {"favours_the_defect": "most", "chemical_potentials_from_elements_at_0_K_eV": {"In": -1.36, "Cd": -1.09}, "in_equilibrium_with": ["the phases into which the crystal would decompose, in its place", "elemental Hg", "solid HgS from the Materials Project", "solid CdIn₂S₄ from the Materials Project"]}}, "ground_state": {"method": "r²SCAN+rVV10", "program": "our DFT code", "energy_above_hull_meV_per_atom": 18, "magnetic_order": "none"}, "notes_on_the_results": {"notes": ["Charges from +1 to −1 were calculated, in a supercell of 48 atoms whose images lie 11.0 Å apart. There, at one mean-value k-point, away from Γ, VASP relaxed ten defect structures with PBEsol, and then, with r²SCAN+rVV10, the best at each charge that the defect held. A relaxation stops, often at its first step in the second functional, once it is predicted to gain under 4 meV more in the first or 8 meV in the second, and that gain is counted. One that runs out of steps may have up to 50 meV left. The size correction (after Kumagai and Oba) uses a static permittivity of 11.8 to 12.6 by axis. Of two sites it is on the one that is lowest at a charge of +1, by 0.01 eV in PBEsol. Its other charges were started only there, and on another site its levels may differ.", "Aligned by the mean electrostatic potential, HSE06's valence-band top lies 0.35 eV below r²SCAN+rVV10's, and its conduction-band bottom 0.28 eV above r²SCAN+rVV10's, whose gap is 0.89 eV with the supercell's settings. These values leave out spin–orbit coupling, which hardly changes the ground state's gap. Unless it is said below, a deep level stays put while those edges move, so its depth changes by that edge's shift.", "The level (+1/0) is shallow: no deeper state of its electron was found by a search that began in PBEsol, and a hydrogen-like model with a calculated band mass of 0.12 free-electron masses binds it by roughly 0.012 eV.", "At a charge of +1, it has 4 S at 2.47 Å, where Cd had 4 S at 2.53 Å.", "These energies put the crystal 18 meV per atom above its competing phases of other formulas, which is within the functional's error, so it is taken as level with them, which narrows the chemical potentials' range or fixes them.", "At a charge of −1 the extra electrons spread widely from each of the search's usual starting structures that settled in PBEsol, whose conduction band lies too low. So four distorted starting structures were relaxed again at a k-point where that band lies 0.66 eV higher. The lowest structure that kept those electrons localised was relaxed in r²SCAN+rVV10 at the usual k-point, and kept them there too.", "With the Fermi level at the valence-band top, the formation energy is 3.71 eV at a charge of −1. By these runs that charge is never stable, and in a larger cell the defect may not keep it.", "With the Fermi level less than 1.13 eV above the valence-band top its energy is below zero, so it would form until it had pushed the Fermi level back."]}, "run_times": {"this_property": ["Our DFT code, r²SCAN single point, 2 runs (12 atoms): 10 s (32 k-points) and 32 s (135 k-points) on 4 vCPUs (AMD EPYC).", "Our DFT code, r²SCAN single point with band energies (12 atoms, 84 k-points, bands at 150 k-points): 22 s on 16 vCPUs (AMD EPYC).", "Our DFT code, r²SCAN single point with band energies, 2 runs (12 atoms): 18 s (4×4×4 k-mesh, bands at 4 k-points) and 33 s (84 k-points, bands at 5 k-points) on 4 vCPUs (AMD EPYC).", "Our DFT code, HSE06 single point (12 atoms, 63 k-points): 2.4 min on 16 vCPUs (AMD EPYC).", "Our DFT code, r²SCAN DFPT Γ-point phonons, permittivity and Born charges with their ground state (12 atoms, 84 k-points, 288-point k-mesh for the density and further k-points of its own for the field's response): 5.0 min on 16 vCPUs (AMD EPYC).", "pydefect, finite-size charge corrections, 10 runs: 1 to 3 s each on 4 vCPUs (AMD EPYC), summing to 24 s.", "Its runs, timed or not, include those on the perfect crystal, and any on an element, but not those behind its hull of competing phases."]}}